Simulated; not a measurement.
{"formula": "SiPN3", "space_group": "Cc", "property": "infrared spectrum", "method": {"name": "r²SCAN, from the harmonic vibrations at Γ and the Born charges", "program": "dft", "known_error": "In our tests of r²SCAN on 200 measured infrared and Raman lines of 41 crystals, half of the frequencies were within 1.6% and nine in ten within 7%, soft ones worst, but no intensity was compared with a measurement."}, "notes": ["By symmetry, the optical modes are 28A′ + 29A″, seen in both Raman and infrared spectra.", "Only a few kinds of bond are examined in naming a mode's motion, so it may also stretch others.", "The lines are at their harmonic, transverse frequencies. Stability away from Γ wasn't calculated. Intensities are areas, averaged over directions and for a mole of the formula as it's written. A relative one has the largest as 100. Brackets give the direction of the field that is absorbed. Only the main shares of the kinetic energy are given.", "The remaining notes are on the crystal's structure and ground state.", "The gap in r²SCAN is typically 20 to 30% too narrow, by our tests."], "caution": "Some of these results are doubtful; see the notes after them.", "structure": {"cell": {"a": 5.249, "b": 9.133, "c": 9.361, "beta": 90.18}, "sites": [["Si", "4a", 0, 0.1593, 0], ["Si", "4a", 0.1761, 0.3388, 0.2485], ["P", "4a", 0.0059, 0.1713, 0.4949], ["P", "4a", 0.1845, 0.331, 0.7462], ["N", "4a", 0.0749, 0.011, 0.4651], ["N", "4a", 0.1056, 0.4897, 0.7161], ["N", "4a", 0.2097, 0.2894, 0.4254], ["N", "4a", 0.222, 0.279, 0.919], ["N", "4a", 0.4612, 0.2844, 0.6749], ["N", "4a", 0.4698, 0.2848, 0.1693]], "relaxed_in": "r²SCAN", "starting_structure": "a calculated one from the Alexandria database"}, "values": {"infrared_active_lines": 57, "strongest_line_cm-1": 1331, "its_intensity_km_per_mol": 1128, "total_intensity_km_per_mol": 7236, "highest_polar_longitudinal_frequency_cm-1": 1487, "lines": [{"frequency_cm-1": 179, "symmetry": "A′ (⊥ b)", "relative_intensity": 0, "raman_active": true, "kinetic_energy": "N 40%, P 31%, Si 29%"}, {"frequency_cm-1": 182, "symmetry": "A′ (⊥ b)", "relative_intensity": 0, "raman_active": true, "kinetic_energy": "N 39%, Si 31%, P 30%"}, {"frequency_cm-1": 196, "symmetry": "A″ (∥ b)", "relative_intensity": 0, "raman_active": true, "kinetic_energy": "N 50%, P 26%, Si 25%"}, {"frequency_cm-1": 197, "symmetry": "A″ (∥ b)", "relative_intensity": 0, "raman_active": true, "kinetic_energy": "N 50%, P 27%, Si 24%"}, {"frequency_cm-1": 235, "symmetry": "A″ (∥ b)", "relative_intensity": 0, "raman_active": true, "kinetic_energy": "N 90%"}, {"frequency_cm-1": 237, "symmetry": "A″ (∥ b)", "relative_intensity": 0, "raman_active": true, "kinetic_energy": "N 90%"}, {"frequency_cm-1": 240, "symmetry": "A′ (⊥ b)", "relative_intensity": 0, "raman_active": true, "kinetic_energy": "N 71%, Si 15%"}, {"frequency_cm-1": 250, "symmetry": "A′ (⊥ b)", "relative_intensity": 1, "raman_active": true, "kinetic_energy": "N 97%"}, {"frequency_cm-1": 271, "symmetry": "A′ (⊥ b)", "relative_intensity": 2, "raman_active": true, "kinetic_energy": "N 82%"}, {"frequency_cm-1": 292, "symmetry": "A″ (∥ b)", "relative_intensity": 0, "raman_active": true, "kinetic_energy": "N 39%, Si 34%, P 27%"}, {"frequency_cm-1": 337, "symmetry": "A′ (⊥ b)", "relative_intensity": 0, "raman_active": true, "kinetic_energy": "Si 41%, N 32%, P 27%"}, {"frequency_cm-1": 338, "symmetry": "A′ (⊥ b)", "relative_intensity": 0, "raman_active": true, "kinetic_energy": "Si 41%, N 30%, P 29%"}, {"frequency_cm-1": 343, "symmetry": "A″ (∥ b)", "relative_intensity": 0, "raman_active": true, "kinetic_energy": "N 70%, P 19%"}, {"frequency_cm-1": 346, "symmetry": "A″ (∥ b)", "relative_intensity": 0, "raman_active": true, "kinetic_energy": "N 66%, P 19%"}, {"frequency_cm-1": 364, "symmetry": "A′ (⊥ b)", "relative_intensity": 4, "raman_active": true, "kinetic_energy": "N 79%"}, {"frequency_cm-1": 399, "symmetry": "A′ (⊥ b)", "relative_intensity": 15, "raman_active": true, "kinetic_energy": "N 69%, P 16%"}, {"frequency_cm-1": 430, "symmetry": "A″ (∥ b)", "relative_intensity": 0, "raman_active": true, "kinetic_energy": "Si 51%, N 25%, P 24%"}, {"frequency_cm-1": 432, "symmetry": "A″ (∥ b)", "relative_intensity": 0, "raman_active": true, "kinetic_energy": "N 72%"}, {"frequency_cm-1": 437, "symmetry": "A″ (∥ b)", "relative_intensity": 0, "raman_active": true, "kinetic_energy": "Si 44%, N 31%, P 25%"}, {"frequency_cm-1": 453, "symmetry": "A′ (⊥ b)", "relative_intensity": 24, "raman_active": true, "kinetic_energy": "N 77%"}, {"frequency_cm-1": 458, "symmetry": "A″ (∥ b)", "relative_intensity": 0, "raman_active": true, "kinetic_energy": "N 62%, Si 25%"}, {"frequency_cm-1": 469, "symmetry": "A″ (∥ b)", "relative_intensity": 0, "raman_active": true, "kinetic_energy": "N 46%, P 29%, Si 25%"}, {"frequency_cm-1": 501, "symmetry": "A′ (⊥ b)", "relative_intensity": 4, "raman_active": true, "kinetic_energy": "N 61%, P 20%, Si 19%"}, {"frequency_cm-1": 508, "symmetry": "A′ (⊥ b)", "relative_intensity": 1, "raman_active": true, "kinetic_energy": "N 67%, Si 19%"}, {"frequency_cm-1": 517, "symmetry": "A″ (∥ b)", "relative_intensity": 22, "raman_active": true, "kinetic_energy": "N 66%, Si 32%"}, {"frequency_cm-1": 517, "symmetry": "A′ (⊥ b)", "relative_intensity": 7, "raman_active": true, "kinetic_energy": "N 68%, Si 20%"}, {"frequency_cm-1": 541, "symmetry": "A″ (∥ b)", "relative_intensity": 0, "raman_active": true, "kinetic_energy": "N 54%, P 29%, Si 17%"}, {"frequency_cm-1": 545, "symmetry": "A″ (∥ b)", "relative_intensity": 11, "raman_active": true, "kinetic_energy": "N 62%, P 30%"}, {"frequency_cm-1": 607, "symmetry": "A″ (∥ b)", "relative_intensity": 0, "raman_active": true, "kinetic_energy": "P 48%, Si 35%, N 17%"}, {"frequency_cm-1": 637, "symmetry": "A″ (∥ b)", "relative_intensity": 0, "raman_active": true, "kinetic_energy": "P 47%, Si 44%"}, {"frequency_cm-1": 688, "symmetry": "A′ (⊥ b)", "relative_intensity": 6, "raman_active": true, "kinetic_energy": "Si 50%, P 40%"}, {"frequency_cm-1": 692, "symmetry": "A′ (⊥ b)", "relative_intensity": 0, "raman_active": true, "kinetic_energy": "P 60%, Si 35%"}, {"frequency_cm-1": 706, "symmetry": "A′ (⊥ b)", "relative_intensity": 0, "raman_active": true, "kinetic_energy": "Si 54%, P 41%"}, {"frequency_cm-1": 766, "symmetry": "A′ (⊥ b)", "relative_intensity": 2, "raman_active": true, "kinetic_energy": "N 37%, P 32%, Si 31%"}, {"frequency_cm-1": 789, "symmetry": "A′ (⊥ b)", "relative_intensity": 85, "raman_active": true, "kinetic_energy": "N 70%, P 22%", "motion": "stretches P–N"}, {"frequency_cm-1": 804, "symmetry": "A″ (∥ b)", "relative_intensity": 13, "raman_active": true, "kinetic_energy": "Si 44%, N 29%, P 27%"}, {"frequency_cm-1": 815, "symmetry": "A″ (∥ b)", "relative_intensity": 1, "raman_active": true, "kinetic_energy": "Si 45%, P 35%, N 20%"}, {"frequency_cm-1": 829, "symmetry": "A′ (⊥ b)", "relative_intensity": 6, "raman_active": true, "kinetic_energy": "N 43%, Si 35%, P 21%", "motion": "stretches Si–N"}, {"frequency_cm-1": 854, "symmetry": "A″ (∥ b)", "relative_intensity": 2, "raman_active": true, "kinetic_energy": "N 82%", "motion": "stretches P–N"}, {"frequency_cm-1": 855, "symmetry": "A′ (⊥ b)", "relative_intensity": 28, "raman_active": true, "kinetic_energy": "N 72%, P 17%", "motion": "stretches Si–N and P–N"}, {"frequency_cm-1": 867, "symmetry": "A″ (∥ b)", "relative_intensity": 40, "raman_active": true, "kinetic_energy": "N 75%, P 19%", "motion": "stretches P–N"}, {"frequency_cm-1": 871, "symmetry": "A′ (⊥ b)", "relative_intensity": 13, "raman_active": true, "kinetic_energy": "N 82%", "motion": "stretches P–N"}, {"frequency_cm-1": 884, "symmetry": "A″ (∥ b)", "relative_intensity": 0, "raman_active": true, "kinetic_energy": "N 83%", "motion": "stretches Si–N and P–N"}, {"frequency_cm-1": 899, "symmetry": "A′ (⊥ b)", "relative_intensity": 90, "raman_active": true, "kinetic_energy": "N 75%, P 17%", "motion": "stretches Si–N and P–N"}, {"frequency_cm-1": 911, "symmetry": "A″ (∥ b)", "relative_intensity": 0, "raman_active": true, "kinetic_energy": "N 86%", "motion": "stretches Si–N and P–N"}, {"frequency_cm-1": 924, "symmetry": "A′ (⊥ b)", "relative_intensity": 56, "raman_active": true, "kinetic_energy": "N 74%, Si 20%", "motion": "stretches Si–N"}, {"frequency_cm-1": 988, "symmetry": "A′ (⊥ b)", "relative_intensity": 9, "raman_active": true, "kinetic_energy": "N 90%", "motion": "stretches P–N and Si–N"}, {"frequency_cm-1": 993, "symmetry": "A″ (∥ b)", "relative_intensity": 37, "raman_active": true, "kinetic_energy": "N 86%", "motion": "stretches Si–N and P–N"}, {"frequency_cm-1": 995, "symmetry": "A′ (⊥ b)", "relative_intensity": 4, "raman_active": true, "kinetic_energy": "N 87%", "motion": "stretches P–N"}, {"frequency_cm-1": 997, "symmetry": "A″ (∥ b)", "relative_intensity": 8, "raman_active": true, "kinetic_energy": "N 86%", "motion": "stretches P–N"}, {"frequency_cm-1": 1000, "symmetry": "A′ (⊥ b)", "relative_intensity": 5, "raman_active": true, "kinetic_energy": "N 87%", "motion": "stretches Si–N"}, {"frequency_cm-1": 1051, "symmetry": "A″ (∥ b)", "relative_intensity": 0, "raman_active": true, "kinetic_energy": "N 73%, Si 16%", "motion": "stretches Si–N"}, {"frequency_cm-1": 1054, "symmetry": "A″ (∥ b)", "relative_intensity": 2, "raman_active": true, "kinetic_energy": "N 74%", "motion": "stretches Si–N and P–N"}, {"frequency_cm-1": 1327, "symmetry": "A′ (⊥ b)", "relative_intensity": 0, "raman_active": true, "kinetic_energy": "N 83%", "motion": "stretches P–N and Si–N"}, {"frequency_cm-1": 1331, "symmetry": "A″ (∥ b)", "relative_intensity": 100, "raman_active": true, "kinetic_energy": "N 84%", "motion": "stretches P–N and Si–N"}, {"frequency_cm-1": 1332, "symmetry": "A′ (⊥ b)", "relative_intensity": 0, "raman_active": true, "kinetic_energy": "N 83%", "motion": "stretches P–N and Si–N"}, {"frequency_cm-1": 1333, "symmetry": "A″ (∥ b)", "relative_intensity": 40, "raman_active": true, "kinetic_energy": "N 83%", "motion": "stretches P–N and Si–N"}]}, "ground_state": {"method": "r²SCAN", "program": "dft", "energy_above_hull_meV_per_atom": 17, "magnetic_order": "none"}, "notes_on_the_results": {"notes": ["The second strongest line, at 899 cm⁻¹, is 90% as strong as the strongest, so a small error could make them change places.", "The Born charges, as means over directions and each element's atoms, are 3.58 for Si, 3.85 for P and −2.48 for N. A line's dipole needn't follow from the mean Born charges, since their principal values run from −4.21 to −1.40 for N.", "The remaining notes are on the crystal's structure and ground state.", "Another structure of this formula, one from the Materials Project in space group P2_1, lies 8 meV per atom below the crystal."]}, "run_times": {"this_property": ["r²SCAN DFPT Γ-point phonons, permittivity and Born charges with their ground state (20 atoms, 48 k-points, further k-points of its own for the field's response): 54 s on 16 vCPUs (Intel Xeon)."]}}